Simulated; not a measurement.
{"formula": "TlBi2Cl7", "space_group": "P-1", "property": "refractive index and optical absorption", "method": {"name": "r²SCAN with spin–orbit coupling, by independent particles, with the shift that would give HSE06's gap without the coupling, and without excitons, local fields or phonons", "program": "dft", "known_error": "In our tests it missed 15 measured gaps of compounds of Tl, Pb or Bi by 0.4 eV on average, mostly too low, and eight refractive indices were 4% too high."}, "notes": ["Each transition is smeared by 0.1 eV, which limits how well an onset is placed.", "In our tests on five halides of Tl or Pb, HSE06's gap with the coupling was 0.4 to 1.0 eV narrower than the measured one.", "The remaining notes are on the crystal's structure and ground state.", "Without spin–orbit coupling, the gap in r²SCAN+rVV10 of a compound of Pb, Bi or Po can be far wider than the real one, as it is in PbTe and Bi₂Te₃.", "With spin–orbit coupling a gap in r²SCAN+rVV10 is usually too narrow, so it needn't be nearer the real one than the gap without."], "structure": {"cell": {"a": 6.844, "b": 8.696, "c": 10.667, "alpha": 75.38, "beta": 72.25, "gamma": 73.34}, "sites": [["Tl", "2i", 0.0748, 0.165, 0.128], ["Bi", "2i", 0.318, 0.6292, 0.1637], ["Bi", "2i", 0.4215, 0.2538, 0.53], ["Cl", "2i", 0.0874, 0.2463, 0.8026], ["Cl", "2i", 0.1738, 0.3479, 0.3612], ["Cl", "2i", 0.2556, 0.4893, 0.9865], ["Cl", "2i", 0.2775, 0.8497, 0.326], ["Cl", "2i", 0.3027, 0.9467, 0.6231], ["Cl", "2i", 0.3595, 0.8708, 0.969], ["Cl", "2i", 0.3527, 0.5462, 0.6485]], "relaxed_in": "r²SCAN+rVV10", "starting_structure": "a calculated one from the Materials Project"}, "values": {"refractive_index_at_long_wavelengths": 2.17, "electronic_permittivity": 4.7, "refractive_index_at_589_nm": 2.28, "refractive_index_at_589_nm_by_polarisation": {"nearly perpendicular to the bc plane": 2.26, "at 5° from b": 2.29, "nearly perpendicular to the ab plane": 2.3}, "birefringence_at_long_wavelengths": 0.036, "birefringence_at_589_nm": 0.041, "abbe_number": 13, "onset_of_direct_absorption_at_1_per_μm_eV": 3.42, "onset_above_band_gap_eV": 0.08, "onset_of_direct_absorption_at_10_per_μm_eV": 3.67, "direct_absorption_at_589_nm_per_μm": 0, "efficiency_of_an_ideal_solar_cell_0.5_μm_thick_by_direct_absorption_percent": 1.5}, "ground_state": {"method": "r²SCAN+rVV10", "program": "dft", "energy_above_hull_meV_per_atom": 0, "magnetic_order": "none"}, "notes_on_the_results": {"notes": ["Every transition is moved up by 0.54 eV, which without the coupling would make the least direct gap 4.33 eV, as in HSE06. The coupling narrows r²SCAN's least direct gap by 0.91 eV, to 2.87 eV, which the shift makes 3.42 eV. It narrows r²SCAN's band gap by 0.77 eV, and the same change turns the 4.11 eV in HSE06 into 3.34 eV.", "The polarisations' onsets lie close together: their spread, from where one reaches 1 per μm to where all do, is 0.06 eV.", "Up to 10 eV, the mean ε₂, smoothed by 0.1 eV, has peaks of 5.1 at 4.5 eV and 6.6 at 6.5 eV.", "Without the coupling, by the same functional and shift, absorption would reach 1 per μm at 4.34 eV, which is 0.23 eV above its band gap of 4.11 eV; the spread between polarisations would be 0.11 eV; the index at 589 nm would be 2.19; the Abbe number would be 18.9; a film's efficiency would be 0.0%."]}, "run_times": {"this_property": ["r²SCAN single point (20 atoms, 18 k-points): 13 s on 4 vCPUs (AMD EPYC).", "r²SCAN single point (20 atoms, 72 k-points): 16 s on 16 vCPUs (AMD EPYC).", "r²SCAN single point with band energies, 3 runs (20 atoms, 18 k-points): from 13 s (bands at 45 k-points) to 27 s (bands at 94 k-points) on 16 vCPUs (AMD EPYC), summing to 54 s.", "HSE06 single point with band energies (20 atoms, 12 k-points, bands at 7 k-points): 37 s on 16 vCPUs (AMD EPYC).", "r²SCAN+SOC single point with band energies (20 atoms, 18 k-points, with a search for the band edges over many further k-points): 27 s on 16 vCPUs (AMD EPYC).", "r²SCAN+SOC single point with independent-particle optics (20 atoms, 24 k-points, 192-point k-mesh for the optics, 202 empty bands): 95 min on 16 vCPUs (AMD EPYC).", "r²SCAN single point with independent-particle optics, 2 runs (20 atoms, 101 empty bands): 2.7 min (24 k-points, 192-point k-mesh for the optics) and 5.6 min (36 k-points, k·p interpolation between the k-points) on 16 vCPUs (AMD EPYC).", "Together these used 28 vCPU-hours."]}}